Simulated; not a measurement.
{"series": "Ions by the loss of C2H4 from Ir(C2H4)2X, in the gas", "what_changes": "the ligand X", "about": "These values are gathered from the members' own records, and the series may have further members that aren't given here. A pair of members is compared in the methods that have both. The methods disagree on it if two put it in opposite orders, each by more than any stated margin, and it's otherwise too close to tell if one is within that margin. Signs are counted likewise. A percentage is null where the mean size is within the margin. Agreement between methods doesn't show that they're right.", "quantities": [{"quantity": "the threshold at 0 K of dissociative ionisation, in eV", "methods_and_checks": ["A threshold is the least energy that an electron has to bring for the parts at rest, with no barrier or resonance calculated, and a negative one means that the step gives out energy. Single points in PySCF, in a triple-zeta basis with diffuse functions (quadruple zeta for CCSD(T)), on ωB97X-D3(BJ) structures, with a shared spin–orbit shift and, unless the value is vertical, zero-point energy. A member may never have been made. Each ion has the lowest form that any start reached. Other isomers weren't searched for, and may lie lower. The check that follows covers only the members that are marked as within it. On 16 measured thresholds of dissociative ionisation (of halomethanes, three hydrides and three carbonyls), ωB97M-V is off by a mean of 0.25 eV (2.1%), which passes the limit of 3% that was set beforehand, as do its trends."], "members": [{"member": "e⁻ + IrCp(C2H4)2 → IrCp(C2H4)⁺ + C2H4 + 2 e⁻ (X = Cp)", "ωB97M-V": 8.91, "PBE0-D3(BJ)": 9.01, "r²SCAN-D4": 9.0, "B2GP-PLYP-D3(BJ)": 9.14}, {"member": "e⁻ + Ir(MeCp)(C2H4)2 → Ir(MeCp)(C2H4)⁺ + C2H4 + 2 e⁻ (X = MeCp, methylcyclopentadienyl)", "ωB97M-V": 8.75, "PBE0-D3(BJ)": 8.82, "r²SCAN-D4": 8.79, "B2GP-PLYP-D3(BJ)": 8.94}, {"member": "e⁻ + Ir(EtCp)(C2H4)2 → Ir(EtCp)(C2H4)⁺ + C2H4 + 2 e⁻ (X = EtCp, ethylcyclopentadienyl)", "ωB97M-V": 8.73, "PBE0-D3(BJ)": 8.79, "r²SCAN-D4": 8.74, "B2GP-PLYP-D3(BJ)": 8.88}, {"member": "e⁻ + Ir(C5Me5)(C2H4)2 → Ir(C5Me5)(C2H4)⁺ + C2H4 + 2 e⁻ (X = C5Me5, pentamethylcyclopentadienyl)", "ωB97M-V": 8.24, "PBE0-D3(BJ)": 8.23, "r²SCAN-D4": 8.09, "B2GP-PLYP-D3(BJ)": 8.3}, {"member": "e⁻ + Ir(hfac)(C2H4)2 → Ir(hfac)(C2H4)⁺ + C2H4 + 2 e⁻ (X = hfac, hexafluoroacetylacetonato)", "ωB97M-V": 9.98, "PBE0-D3(BJ)": 10.12, "r²SCAN-D4": 10.18, "B2GP-PLYP-D3(BJ)": 10.46}, {"member": "e⁻ + Ir(Me-amd)(C2H4)2 → Ir(Me-amd)(C2H4)⁺ + C2H4 + 2 e⁻ (X = Me-amd, N,N'-dimethylacetamidinato)", "ωB97M-V": 8.26, "PBE0-D3(BJ)": 8.32, "r²SCAN-D4": 8.3, "B2GP-PLYP-D3(BJ)": 8.53}], "agreement": {"margin": 0.05, "all methods": {"on_each_member's_sign": {"agree": 6, "disagree": 0}, "on_each_pair's_order": {"agree": 13, "disagree": 0, "too_close_to_tell": 2}}, "PBE0-D3(BJ) against ωB97M-V": {"on_each_member's_sign": {"agree": 6, "disagree": 0}, "on_each_pair's_order": {"agree": 13, "disagree": 0, "too_close_to_tell": 2}, "mean_difference": 0.07, "mean_absolute_difference_as_percent_of_the_mean_size": 0.8, "mean_absolute_difference_in_changes_between_members_as_percent_of_their_mean_size": 8.2}, "r²SCAN-D4 against ωB97M-V": {"on_each_member's_sign": {"agree": 6, "disagree": 0}, "on_each_pair's_order": {"agree": 13, "disagree": 0, "too_close_to_tell": 2}, "mean_difference": 0.0383, "mean_absolute_difference_as_percent_of_the_mean_size": 1.0, "mean_absolute_difference_in_changes_between_members_as_percent_of_their_mean_size": 18.7}, "B2GP-PLYP-D3(BJ) against ωB97M-V": {"on_each_member's_sign": {"agree": 6, "disagree": 0}, "on_each_pair's_order": {"agree": 13, "disagree": 0, "too_close_to_tell": 2}, "mean_difference": 0.23, "mean_absolute_difference_as_percent_of_the_mean_size": 2.6, "mean_absolute_difference_in_changes_between_members_as_percent_of_their_mean_size": 23.4}}}, {"quantity": "the threshold at 0 K of dissociative attachment, with the electron on what remains, in eV", "methods_and_checks": ["A threshold is the least energy that an electron has to bring for the parts at rest, with no barrier or resonance calculated, and a negative one means that the step gives out energy. Single points in PySCF, in a triple-zeta basis with diffuse functions (quadruple zeta for CCSD(T)), on ωB97X-D3(BJ) structures, with a shared spin–orbit shift and, unless the value is vertical, zero-point energy. A member may never have been made. Each ion has the lowest form that any start reached. Other isomers weren't searched for, and may lie lower. Thresholds of attachment aren't checked against measurements."], "members": [{"member": "e⁻ + IrCp(C2H4)2 → IrCp(C2H4)⁻ + C2H4 (X = Cp)", "ωB97M-V": 1.19, "PBE0-D3(BJ)": 1.36, "r²SCAN-D4": 1.28, "B2GP-PLYP-D3(BJ)": 1.4}, {"member": "e⁻ + Ir(MeCp)(C2H4)2 → Ir(MeCp)(C2H4)⁻ + C2H4 (X = MeCp, methylcyclopentadienyl)", "ωB97M-V": 1.24, "PBE0-D3(BJ)": 1.4, "r²SCAN-D4": 1.31, "B2GP-PLYP-D3(BJ)": 1.44}, {"member": "e⁻ + Ir(EtCp)(C2H4)2 → Ir(EtCp)(C2H4)⁻ + C2H4 (X = EtCp, ethylcyclopentadienyl)", "ωB97M-V": 1.21, "PBE0-D3(BJ)": 1.38, "r²SCAN-D4": 1.29, "B2GP-PLYP-D3(BJ)": 1.42}, {"member": "e⁻ + Ir(C5Me5)(C2H4)2 → Ir(C5Me5)(C2H4)⁻ + C2H4 (X = C5Me5, pentamethylcyclopentadienyl)", "ωB97M-V": 1.44, "PBE0-D3(BJ)": 1.56, "r²SCAN-D4": 1.44, "B2GP-PLYP-D3(BJ)": 1.63}, {"member": "e⁻ + Ir(hfac)(C2H4)2 → Ir(hfac)(C2H4)⁻ + C2H4 (X = hfac, hexafluoroacetylacetonato)", "ωB97M-V": 0.39, "PBE0-D3(BJ)": 0.4, "r²SCAN-D4": 0.28, "B2GP-PLYP-D3(BJ)": 0.46}, {"member": "e⁻ + Ir(Me-amd)(C2H4)2 → Ir(Me-amd)(C2H4)⁻ + C2H4 (X = Me-amd, N,N'-dimethylacetamidinato)", "ωB97M-V": 1.08, "PBE0-D3(BJ)": 1.31, "r²SCAN-D4": 1.31, "B2GP-PLYP-D3(BJ)": 1.42}], "agreement": {"margin": 0.05, "all methods": {"on_each_member's_sign": {"agree": 6, "disagree": 0}, "on_each_pair's_order": {"agree": 9, "disagree": 0, "too_close_to_tell": 6}}, "PBE0-D3(BJ) against ωB97M-V": {"on_each_member's_sign": {"agree": 6, "disagree": 0}, "on_each_pair's_order": {"agree": 11, "disagree": 0, "too_close_to_tell": 4}, "mean_difference": 0.143, "mean_absolute_difference_as_percent_of_the_mean_size": 13.1, "mean_absolute_difference_in_changes_between_members_as_percent_of_their_mean_size": 21.9}, "r²SCAN-D4 against ωB97M-V": {"on_each_member's_sign": {"agree": 6, "disagree": 0}, "on_each_pair's_order": {"agree": 9, "disagree": 0, "too_close_to_tell": 6}, "mean_difference": 0.06, "mean_absolute_difference_as_percent_of_the_mean_size": 8.9, "mean_absolute_difference_in_changes_between_members_as_percent_of_their_mean_size": 34.4}, "B2GP-PLYP-D3(BJ) against ωB97M-V": {"on_each_member's_sign": {"agree": 6, "disagree": 0}, "on_each_pair's_order": {"agree": 9, "disagree": 0, "too_close_to_tell": 6}, "mean_difference": 0.203, "mean_absolute_difference_as_percent_of_the_mean_size": 18.6, "mean_absolute_difference_in_changes_between_members_as_percent_of_their_mean_size": 24.7}}}]}